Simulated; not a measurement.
{"material": "amorphous Ti₀.₉Al₀.₁O₁.₉₅ on GaN", "family": "amorphous insulators on GaN and silicon carbide", "design": {"channel": "GaN", "host": "Ti", "guest": "Al", "share": 0.1, "nitrogen": 0}, "what": "one cell of amorphous Ti₀.₉Al₀.₁O₁.₉₅", "formula": "Al4Ti32O70", "method": "Quenched from the melt with the learned potential PET-MAD, which also gave the vibrations, and relaxed with its cell in r²SCAN (our DFT code). The gap with vibrations is from one snapshot, so its difference from the gap at rest is noisy. A gap is at Γ. It passes over one filled level for every 20 anions, and up to as many empty ones that are spread over fewer than ten atoms. The number of empty levels that are passed over is 1 in r²SCAN, 1 in HSE06, and in dielectric-dependent PBE0 1 at rest and 2 in the snapshot. So those four gaps may not all end on the same level. With 1 empty level passed over in each, and the same filled ones, the gaps would be 3.33, 4.51, 5.26 and 4.89 eV. Our DFT code is version 0.2.0, and VASP is version 6.6.1, in our patched build r10. PET-MAD gives forces in two ways, as the gradient of its energy and by a quicker direct prediction, which needn't agree with it. This cell was quenched with the gradient, and the glasses in the method's own check against measurements with the direct forces. The optical permittivity is from r²SCAN in VASP.", "check_against_measurements": {"summary": "Barriers for holes were compared with 18 photoemission values from three groups, mostly of simple oxides on GaN. A change of insulator within one group's values was 0.63 eV off, against 1.03 eV for predicting no change, but among the metal oxides alone it was hardly better than predicting no change. Barriers for electrons failed the same check (1.6 eV off, no better than no change), and oxynitrides, the interface's own dipole and the other properties are unchecked.", "properties": {"barrier for holes": {"bar": "missed, with an error in a change of 0.63 eV, where 0.5 was allowed and predicting no change gives 1.03", "least_change_taken_as_resolved": "0.65 eV"}}, "failed": {"barrier for electrons": "an error in a change of 1.63 eV, against a bar of 0.50 and 1.60 for predicting no change"}}, "known_limit": "Against 12 measured cases on GaN and SiC, ten of this method's conduction edges were within about 0.8 eV, as often high as low. MgO's was about 3 eV too low, and that of an oxide of Al and Ti 1.5 eV too high. So a change in the barrier for electrons between insulators was no better than predicting none.", "caveats": ["By our own rule, a cell is partly crystallised if its cations' strongest Bragg peak is over half a perfect crystal's. Glassy ones have 0.15 to 0.4 of it, and some lie between.", "The hybrid's gaps of these glasses can miss those of real films by about 2 eV either way. Silica's is 9.9 eV against a measured 8.9 (Afanas'ev and Stesmans, 2000), and MgO's barriers on GaN are 2.3 eV for holes and 0.1 for electrons, against a measured 1.2 and 2.8 (Supardan and colleagues, 2019)."], "quench_ps": 14.4, "partly_crystallised": false, "density_g_cm3": 2.999, "optical_permittivity_zz": 4.04, "gap_ev": {"r2scan": 3.332, "hse06": 4.514, "dielectric_dependent_pbe0": 5.259, "dielectric_dependent_pbe0_with_vibrations": 4.942}, "cations": {"Al": {"anions_around": 4.5, "median_bond_angstrom": 1.783}, "Ti": {"anions_around": 5.094, "median_bond_angstrom": 1.896}}, "largest_force_left_ev_angstrom": 0.031, "structure_from_learned_potential": {"lattice_angstrom": [[11.546, 0.0, 0.0], [0.0, 11.546, 0.0], [0.0, 0.0, 11.546]], "sites_fractional": [["O", 0.8094, 0.7778, 0.2885], ["O", 0.8441, 0.8843, 0.9161], ["O", 0.2548, 0.2425, 0.7868], ["O", 0.4262, 0.7621, 0.7625], ["O", 0.8493, 0.6375, 0.8814], ["O", 0.6214, 0.2084, 0.6101], ["Ti", 0.963, 0.4221, 0.9249], ["Ti", 0.8093, 0.6237, 0.7192], ["Ti", 0.792, 0.444, 0.1683], ["Ti", 0.5007, 0.3192, 0.5981], ["Ti", 0.3147, 0.1755, 0.909], ["Ti", 0.9316, 0.8214, 0.3748], ["Ti", 0.5978, 0.9421, 0.2705], ["O", 0.2387, 0.7071, 0.0386], ["O", 0.2381, 0.1714, 0.0597], ["O", 0.2311, 0.0236, 0.8988], ["Ti", 0.7536, 0.1433, 0.6623], ["O", 0.64, 0.4096, 0.2034], ["O", 0.0298, 0.8597, 0.2492], ["Ti", 0.202, 0.6194, 0.9159], ["O", 0.6407, 0.0175, 0.0283], ["O", 0.4032, 0.6747, 0.5364], ["Ti", 0.3915, 0.8121, 0.6059], ["Al", 0.2284, 0.2372, 0.6379], ["O", 0.178, 0.3219, 0.2643], ["O", 0.7584, 0.1189, 0.8115], ["O", 0.4445, 0.6275, 0.1106], ["O", 0.6928, 0.731, 0.6773], ["O", 0.5619, 0.4686, 0.9697], ["Ti", 0.4652, 0.5724, 0.4292], ["Ti", 0.7003, 0.6719, 0.255], ["Ti", 0.0316, 0.3368, 0.3057], ["O", 0.8691, 0.5347, 0.5939], ["Ti", 0.1901, 0.9622, 0.5324], ["O", 0.486, 0.3794, 0.7425], ["O", 0.0837, 0.5165, 0.9352], ["O", 0.3616, 0.2646, 0.5698], ["O", 0.0841, 0.8905, 0.9723], ["Ti", 0.2731, 0.325, 0.1355], ["O", 0.4483, 0.1048, 0.8852], ["O", 0.3304, 0.9001, 0.4728], ["O", 0.3283, 0.5491, 0.8526], ["O", 0.5885, 0.6461, 0.3622], ["Ti", 0.4338, 0.4368, 0.8747], ["O", 0.2519, 0.8838, 0.675], ["O", 0.6116, 0.8041, 0.179], ["O", 0.7865, 0.9811, 0.6212], ["Al", 0.168, 0.0193, 0.0435], ["O", 0.0487, 0.873, 0.5278], ["O", 0.3434, 0.7664, 0.2703], ["Al", 0.7544, 0.0065, 0.9175], ["O", 0.1823, 0.0998, 0.5908], ["O", 0.0399, 0.0641, 0.1196], ["Ti", 0.9349, 0.8799, 0.6369], ["O", 0.9816, 0.1908, 0.2751], ["O", 0.6369, 0.9017, 0.4162], ["O", 0.7207, 0.5992, 0.1127], ["O", 0.2222, 0.925, 0.1532], ["O", 0.0305, 0.9499, 0.7479], ["O", 0.8337, 0.7961, 0.5177], ["Ti", 0.3115, 0.9094, 0.2922], ["O", 0.8332, 0.0987, 0.0286], ["O", 0.9218, 0.9863, 0.379], ["O", 0.4111, 0.3226, 0.2036], ["O", 0.6186, 0.9294, 0.8369], ["O", 0.9917, 0.6672, 0.408], ["Ti", 0.9613, 0.3663, 0.6201], ["Ti", 0.2966, 0.612, 0.1946], ["Ti", 0.5263, 0.3694, 0.1056], ["Ti", 0.6977, 0.1481, 0.1168], ["O", 0.1331, 0.7369, 0.8303], ["O", 0.9787, 0.4079, 0.4459], ["Ti", 0.1092, 0.7752, 0.1256], ["Ti", 0.1632, 0.9012, 0.8146], ["O", 0.6999, 0.5267, 0.7836], ["Ti", 0.9032, 0.55, 0.4347], ["O", 0.0057, 0.2832, 0.9911], ["Ti", 0.0382, 0.0243, 0.2851], ["O", 0.9371, 0.4088, 0.7743], ["O", 0.6104, 0.7002, 0.9225], ["O", 0.982, 0.7157, 0.0501], ["Ti", 0.575, 0.7892, 0.78], ["O", 0.3562, 0.5389, 0.3242], ["O", 0.7953, 0.5411, 0.3159], ["Ti", 0.9578, 0.7844, 0.9106], ["O", 0.4499, 0.9836, 0.2647], ["O", 0.2571, 0.4787, 0.1055], ["O", 0.4474, 0.8683, 0.0012], ["O", 0.5207, 0.4432, 0.5014], ["O", 0.6766, 0.0755, 0.253], ["O", 0.8039, 0.2696, 0.1546], ["O", 0.873, 0.2375, 0.6156], ["Ti", 0.6927, 0.8655, 0.5551], ["O", 0.1727, 0.0074, 0.3673], ["O", 0.5417, 0.8726, 0.6212], ["O", 0.1071, 0.3286, 0.6185], ["Ti", 0.5219, 0.7451, 0.0554], ["Ti", 0.7109, 0.5615, 0.9369], ["Al", 0.5189, 0.9879, 0.9415], ["O", 0.1463, 0.6608, 0.2245], ["O", 0.3779, 0.3278, 0.9769], ["O", 0.5843, 0.2357, 0.0582], ["O", 0.8169, 0.4435, 0.0012], ["O", 0.9246, 0.7519, 0.7252], ["O", 0.9544, 0.4232, 0.2041], ["Ti", 0.9414, 0.1916, 0.0982]]}, "structure_after_r2scan": {"lattice_angstrom": [[11.748, 0.105, -0.205], [0.105, 11.149, 0.091], [-0.205, 0.091, 11.671]], "sites_fractional": [["O", 0.8034, 0.7815, 0.2909], ["O", 0.8501, 0.8791, 0.9078], ["O", 0.2524, 0.2457, 0.7872], ["O", 0.4409, 0.7496, 0.7604], ["O", 0.8601, 0.6156, 0.8898], ["O", 0.6149, 0.1974, 0.6125], ["Ti", 0.9475, 0.4468, 0.9186], ["Ti", 0.8229, 0.6008, 0.7265], ["Ti", 0.7833, 0.441, 0.1691], ["Ti", 0.4925, 0.3101, 0.5993], ["Ti", 0.3147, 0.1733, 0.9076], ["Ti", 0.9284, 0.8265, 0.3725], ["Ti", 0.5812, 0.9444, 0.281], ["O", 0.2434, 0.7216, 0.0498], ["O", 0.237, 0.1783, 0.0542], ["O", 0.2341, 0.0181, 0.9056], ["Ti", 0.7534, 0.143, 0.6631], ["O", 0.6326, 0.4116, 0.202], ["O", 0.0198, 0.8613, 0.2435], ["Ti", 0.2106, 0.6029, 0.947], ["O", 0.6483, 0.0132, 0.0163], ["O", 0.4051, 0.6643, 0.5362], ["Ti", 0.3968, 0.8023, 0.6099], ["Al", 0.2225, 0.2393, 0.6405], ["O", 0.1772, 0.3335, 0.2482], ["O", 0.7629, 0.124, 0.8111], ["O", 0.4491, 0.6271, 0.1089], ["O", 0.7087, 0.7277, 0.6787], ["O", 0.5599, 0.4694, 0.9654], ["Ti", 0.4694, 0.5679, 0.4271], ["Ti", 0.6954, 0.6738, 0.2581], ["Ti", 0.036, 0.3452, 0.3001], ["O", 0.8626, 0.5328, 0.5802], ["Ti", 0.1873, 0.9561, 0.5394], ["O", 0.4822, 0.3815, 0.7377], ["O", 0.0829, 0.5091, 0.9278], ["O", 0.3514, 0.2629, 0.5723], ["O", 0.0823, 0.8941, 0.98], ["Ti", 0.2702, 0.3317, 0.1253], ["O", 0.4479, 0.1069, 0.8774], ["O", 0.3259, 0.8965, 0.4792], ["O", 0.3273, 0.556, 0.8598], ["O", 0.5921, 0.6436, 0.3679], ["Ti", 0.4338, 0.4378, 0.8692], ["O", 0.2545, 0.8742, 0.6803], ["O", 0.6012, 0.8099, 0.1869], ["O", 0.7919, 0.9769, 0.6268], ["Al", 0.1663, 0.0248, 0.0441], ["O", 0.0479, 0.8691, 0.5328], ["O", 0.3578, 0.7718, 0.2753], ["Al", 0.7619, 0.0065, 0.9154], ["O", 0.1754, 0.0982, 0.5963], ["O", 0.0434, 0.079, 0.1168], ["Ti", 0.9387, 0.8695, 0.6401], ["O", 0.9854, 0.1976, 0.2756], ["O", 0.6368, 0.9036, 0.4209], ["O", 0.7109, 0.6062, 0.1137], ["O", 0.2151, 0.9343, 0.1656], ["O", 0.0343, 0.9366, 0.7535], ["O", 0.8384, 0.795, 0.515], ["Ti", 0.3093, 0.9171, 0.3042], ["O", 0.8339, 0.0989, 0.0295], ["O", 0.928, 0.9945, 0.3754], ["O", 0.4063, 0.3237, 0.1951], ["O", 0.6215, 0.9308, 0.8251], ["O", 0.994, 0.669, 0.401], ["Ti", 0.9557, 0.3719, 0.6157], ["Ti", 0.3064, 0.6275, 0.198], ["Ti", 0.5212, 0.3708, 0.1034], ["Ti", 0.6974, 0.1412, 0.1141], ["O", 0.1371, 0.7313, 0.847], ["O", 0.9816, 0.4085, 0.4417], ["Ti", 0.1089, 0.7805, 0.1295], ["Ti", 0.1705, 0.8903, 0.8186], ["O", 0.6964, 0.5267, 0.7853], ["Ti", 0.9022, 0.553, 0.4287], ["O", 0.9841, 0.2951, 0.9811], ["Ti", 0.042, 0.0267, 0.2808], ["O", 0.9206, 0.4371, 0.7635], ["O", 0.6205, 0.7065, 0.9239], ["O", 0.9941, 0.706, 0.0494], ["Ti", 0.5882, 0.7834, 0.7723], ["O", 0.3651, 0.533, 0.3179], ["O", 0.7928, 0.5363, 0.3127], ["Ti", 0.9705, 0.7817, 0.9102], ["O", 0.4366, 0.0024, 0.2803], ["O", 0.2552, 0.4947, 0.0851], ["O", 0.4544, 0.8698, 0.9952], ["O", 0.5203, 0.4309, 0.4986], ["O", 0.6689, 0.0678, 0.2478], ["O", 0.798, 0.2653, 0.1629], ["O", 0.8671, 0.2429, 0.6144], ["Ti", 0.6992, 0.8594, 0.5579], ["O", 0.1695, 0.006, 0.3741], ["O", 0.5451, 0.8614, 0.6148], ["O", 0.1002, 0.3342, 0.6264], ["Ti", 0.5306, 0.7438, 0.0543], ["Ti", 0.7047, 0.5578, 0.9375], ["Al", 0.5265, 0.9867, 0.9293], ["O", 0.1587, 0.6654, 0.2328], ["O", 0.3784, 0.33, 0.972], ["O", 0.5805, 0.2321, 0.0593], ["O", 0.8024, 0.437, 0.007], ["O", 0.9322, 0.7337, 0.7278], ["O", 0.95, 0.4242, 0.1957], ["Ti", 0.9361, 0.2031, 0.0951]]}, "run_times": ["r²SCAN and HSE06 on the channel's crystal in our DFT code (4 atoms): 11 s on 16 vCPUs (Intel Xeon).", "melt and quench of the insulator on the channel with PET-MAD, 10 runs (289 atoms): 728 to 3,036 s each on 16 vCPUs (AMD EPYC, Intel Xeon).", "r²SCAN relaxation of the stack in our DFT code, 10 runs (379 atoms): 353 to 737 s each on 16 vCPUs (AMD EPYC, Intel Xeon).", "melt, quench and vibrations of the glass with PET-MAD, on its energy's gradient, 6 runs (106 atoms): 1,972 to 2,192 s each on 4 vCPUs (Intel Xeon).", "r²SCAN relaxation of the glass in our DFT code, 6 runs (106 atoms): 150 to 600 s each on 16 vCPUs (AMD EPYC).", "levels of the glass in our DFT code, once with HSE06 and twice with dielectric-dependent PBE0, 6 runs (106 atoms): 259 to 404 s each on 16 vCPUs (AMD EPYC)."]}